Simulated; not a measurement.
{"material": "amorphous SiO₂/largely crystalline HfO₂ with an oxide layer of 75% Ce and 25% Ta", "family": "dipole layers between amorphous silica and largely crystalline hafnia", "design": {"dopant": "Ce", "codopant": "Ta", "share": 25}, "added_cations_1e14_per_cm2": {"Ce": 5.44, "Ta": 1.81}, "method": "Learned potentials made this structure. NEP89 quenched the two films, and PET-MAD relaxed them, and then, with every mass set to 25 u, melted the middle of the stack at 5000 K, held it at 3200 K for 4.5 ps, cooled it to 1400 K in 9 ps and then to 100 K, and relaxed it. r²SCAN at 500 eV (PAW, Γ point, dipole correction) then relaxed it for up to 12 steps, towards 0.12 eV/Å. Atoms tagged 0 stayed where the potentials put them, and those tagged 2 moved as one body. The undoped stacks' and crystalline oxides' values were calculated beforehand in the DFT code, with the same PAW files. A threshold shift is the vacuum step of a blank, which is the same stack with a layer of HfO₂, less this stack's.", "check_against_measurements": "This method missed its check: for six elements, differences between mean shifts were 0.32 V off, where 0.25 was allowed and predicting no change gives 0.44. That supports a large change's direction, and not its size. The other quantities are unchecked. No measured shift was compared for Ce.", "limits": "There is no silicon channel, gate metal or fixed charge, and the layer was put at the interface by hand. The potentials have no explicit long-range electrostatics. PET-MAD's energies favour large dipoles more than r²SCAN's do, so it probably exaggerates differences between layers. The slab's free faces can set its gap. The melt's height is fixed by an assumed volume for each oxide, which the added thickness mostly repeats.", "note": "This is one small glass. Its step scatters from glass to glass by 0.6 to 1.2 V, depending on the layer, so only the mean of many is a prediction. A state's shares are as the DFT code divides it among the atoms, and another division would give other shares.", "zero_of_the_shifts": "The blank only adds HfO₂ to HfO₂, which should shift nothing, yet its vacuum step lies 0.26 ± 0.05 V from that of the stack with no layer, for an unknown cause. So the zero of these shifts is unsure by about that much, and those from the blank were mostly more negative than the measured ones.", "threshold_shift_of_all_cells_V": {"mean": -0.373, "standard_error": 0.055, "cells": 120, "mean_from_the_stack_with_no_layer": -0.098}, "r2SCAN": {"vacuum_step_hafnia_less_silica_eV": -0.098, "slab_gap_eV": 0.783, "highest_filled_state_shares": {"O": 0.93, "Si": 0.0, "Hf": 0.04, "Ce": 0.03, "Ta": 0.0}, "lowest_empty_state_shares": {"O": 0.05, "Si": 0.0, "Hf": 0.0, "Ce": 0.95, "Ta": 0.0}, "threshold_shift_V": -1.297, "largest_force_left_eV_per_angstrom": 0.068, "dopants": {"Ce": {"effective_coordination_number": 4.26, "oxygen_bond_angstrom": 2.192, "share_of_its_oxygens_on_Si": 0.41, "share_of_its_oxygens_on_Hf": 0.63}, "Ta": {"effective_coordination_number": 5.87, "oxygen_bond_angstrom": 2.002, "share_of_its_oxygens_on_Si": 0.25, "share_of_its_oxygens_on_Hf": 0.67}}, "Si_O_Si_bridges": 40, "oxygens_on_one_Si": 16, "O_O_bonds": 0}, "structure_from_the_learned_potentials": {"cell_angstrom": [10.5, 10.5, 30.0], "elements": "O O Si O Si O O O O O Si Si O O O O O O O Si O O Si O O O O O Si O O O O Si O Si O Si O O Si O O O Si O O O Si O Si Si Si Si Si O O O O O O O O O Si Si Si Si O Si O Si O O O Hf O O O O O O O Hf Hf O O O O O Hf Hf O O O O O O Hf Hf O O Hf O Hf O O Hf Hf O Hf Hf O O Hf O Hf O O Hf O O O O O O Hf O Hf O O Hf O O O Hf O Hf Hf O O Hf Hf O O O O O O O Ce Ce Ce O O O O O O O O Ta Ta O O Ce Ce O Ce", "tags": "1110110010000111110001001100101010111010100110110100000000110000011111112122121211122221112122111121111112211221122212222121222211221112112221121111111111111111111111111", "positions_angstrom": [[1.705, 3.895, 12.36], [10.386, 4.11, 9.775], [1.409, 0.7, 9.541], [2.556, 7.418, 8.894], [2.313, 2.771, 13.442], [2.401, 6.877, 19.21], [2.048, 0.667, 8.067], [3.734, 3.728, 6.133], [1.386, 9.634, 10.058], [0.396, 8.59, 7.849], [4.088, 7.032, 8.543], [5.14, 9.681, 7.014], [4.251, 5.845, 7.456], [3.726, 2.389, 12.723], [6.497, 0.294, 12.908], [8.612, 6.425, 11.391], [0.089, 7.371, 9.959], [0.847, 6.137, 11.982], [7.866, 5.01, 7.744], [4.957, 4.532, 6.818], [5.914, 10.472, 8.216], [8.444, 10.353, 8.911], [1.022, 4.642, 8.707], [4.654, 8.32, 7.754], [5.144, 1.246, 10.852], [6.62, 9.554, 10.589], [7.579, 8.41, 8.045], [7.849, 2.363, 8.484], [2.424, 6.082, 17.705], [9.134, 9.117, 5.972], [1.203, 1.037, 16.003], [1.551, 3.405, 7.795], [7.167, 4.364, 10.067], [1.189, 8.236, 9.197], [8.322, 4.089, 12.387], [10.12, 7.066, 11.466], [5.034, 7.9, 12.528], [7.139, 3.821, 8.564], [3.518, 5.787, 11.938], [9.204, 5.132, 5.601], [2.083, 5.227, 11.456], [6.347, 9.361, 5.939], [3.873, 10.435, 6.341], [2.203, 5.044, 9.828], [6.529, 0.54, 11.339], [7.524, 7.031, 5.858], [9.27, 6.866, 18.474], [2.337, 3.227, 14.98], [2.306, 0.413, 6.483], [2.446, 1.49, 10.506], [7.704, 5.474, 6.196], [7.001, 9.549, 9.039], [0.225, 5.644, 5.989], [2.143, 3.384, 6.253], [7.676, 8.526, 6.419], [5.615, 3.677, 8.034], [6.231, 4.824, 5.789], [2.024, 1.841, 5.75], [4.889, 6.826, 9.95], [10.346, 1.351, 9.723], [0.423, 7.21, 5.533], [0.58, 5.734, 7.582], [1.295, 9.807, 5.817], [1.266, 4.502, 5.424], [0.193, 8.676, 6.258], [4.889, 6.598, 11.593], [7.6, 5.125, 11.405], [8.682, 1.322, 9.411], [9.109, 1.483, 13.136], [10.37, 0.127, 16.107], [6.221, 5.733, 12.012], [3.685, 1.218, 11.586], [9.143, 6.95, 22.741], [2.138, 10.02, 19.231], [7.393, 9.702, 24.515], [5.646, 8.413, 24.135], [3.876, 5.987, 17.019], [2.148, 4.43, 22.551], [2.071, 4.542, 18.299], [3.897, 2.02, 24.574], [7.371, 0.693, 20.964], [7.949, 4.898, 16.949], [5.321, 1.956, 19.51], [9.15, 3.171, 24.139], [0.395, 0.586, 23.041], [5.651, 4.421, 22.554], [0.399, 2.02, 24.568], [7.86, 1.424, 10.841], [2.503, 8.82, 14.303], [6.233, 6.187, 15.139], [9.144, 8.414, 24.134], [9.446, 7.046, 20.36], [3.89, 9.704, 24.509], [7.394, 7.262, 24.562], [6.724, 0.318, 17.808], [6.298, 7.19, 17.839], [4.537, 8.436, 20.204], [7.246, 3.313, 20.904], [7.395, 5.831, 23.035], [7.909, 0.494, 14.468], [7.533, 6.379, 20.89], [8.739, 7.6, 16.11], [5.78, 10.396, 19.958], [5.893, 3.257, 17.118], [2.578, 8.679, 20.51], [3.892, 7.264, 24.561], [3.895, 4.459, 24.507], [8.831, 2.185, 20.615], [3.19, 1.401, 19.272], [0.391, 9.705, 24.506], [3.894, 5.833, 23.035], [5.931, 7.009, 19.83], [9.338, 5.761, 14.618], [7.399, 2.018, 24.576], [3.896, 0.586, 23.047], [0.397, 4.46, 24.502], [2.266, 4.929, 20.329], [5.649, 9.672, 22.556], [2.146, 6.952, 22.737], [5.65, 3.168, 24.142], [2.148, 1.7, 22.753], [6.694, 1.595, 15.492], [5.645, 6.946, 22.745], [8.971, 1.032, 18.938], [2.143, 9.676, 22.551], [9.147, 4.425, 22.552], [2.148, 3.172, 24.137], [5.648, 1.697, 22.76], [5.828, 5.33, 16.968], [0.182, 1.064, 20.971], [9.146, 1.7, 22.755], [7.397, 0.583, 23.048], [0.025, 3.77, 16.643], [0.224, 8.653, 20.329], [7.132, 8.758, 19.656], [2.144, 8.416, 24.13], [1.238, 1.795, 18.487], [5.411, 3.707, 20.507], [0.394, 5.835, 23.029], [7.4, 4.458, 24.51], [9.139, 9.675, 22.555], [0.149, 10.474, 19.302], [9.766, 5.871, 16.62], [0.396, 7.264, 24.557], [4.022, 5.684, 20.943], [3.492, 2.314, 17.354], [3.401, 10.319, 12.336], [10.245, 9.682, 17.407], [9.097, 1.142, 16.101], [1.24, 1.581, 13.129], [1.165, 9.737, 13.193], [7.793, 8.812, 17.518], [9.957, 2.833, 11.928], [9.2, 3.54, 19.157], [3.884, 0.3, 20.928], [7.021, 9.201, 14.977], [0.414, 5.771, 20.89], [4.438, 0.376, 15.505], [1.182, 6.483, 16.78], [10.032, 9.848, 14.723], [10.024, 8.354, 12.411], [1.637, 2.746, 16.812], [5.303, 1.376, 16.924], [5.717, 5.078, 19.098], [4.414, 0.102, 18.256], [8.332, 2.826, 17.466], [7.816, 7.026, 14.189], [3.251, 3.179, 20.362], [4.678, 9.375, 14.092]]}, "structure_after_r2SCAN": {"cell_angstrom": [10.5, 10.5, 30.0], "elements": "O O Si O Si O O O O O Si Si O O O O O O O Si O O Si O O O O O Si O O O O Si O Si O Si O O Si O O O Si O O O Si O Si Si Si Si Si O O O O O O O O O Si Si Si Si O Si O Si O O O Hf O O O O O O O Hf Hf O O O O O Hf Hf O O O O O O Hf Hf O O Hf O Hf O O Hf Hf O Hf Hf O O Hf O Hf O O Hf O O O O O O Hf O Hf O O Hf O O O Hf O Hf Hf O O Hf Hf O O O O O O O Ce Ce Ce O O O O O O O O Ta Ta O O Ce Ce O Ce", "tags": "1110110010000111110001001100101010111010100110110100000000110000011111112122121211122221112122111121111112211221122212222121222211221112112221121111111111111111111111111", "positions_angstrom": [[1.736, 3.957, 12.319], [10.392, 4.112, 9.779], [1.402, 0.698, 9.536], [2.556, 7.418, 8.894], [2.372, 2.842, 13.39], [2.586, 6.899, 19.048], [2.048, 0.667, 8.067], [3.734, 3.728, 6.133], [1.388, 9.635, 10.056], [0.396, 8.59, 7.849], [4.088, 7.032, 8.543], [5.14, 9.681, 7.014], [4.251, 5.845, 7.456], [3.761, 2.441, 12.644], [6.5, 0.302, 12.872], [8.699, 6.339, 11.403], [0.071, 7.391, 9.953], [0.965, 6.25, 11.96], [7.866, 5.01, 7.744], [4.957, 4.532, 6.818], [5.914, 10.472, 8.216], [8.444, 10.355, 8.896], [1.022, 4.642, 8.707], [4.654, 8.32, 7.754], [5.132, 1.221, 10.794], [6.634, 9.539, 10.588], [7.579, 8.41, 8.045], [7.849, 2.363, 8.484], [2.613, 6.106, 17.556], [9.134, 9.117, 5.972], [1.284, 1.181, 15.908], [1.551, 3.405, 7.795], [7.187, 4.357, 10.067], [1.189, 8.236, 9.197], [8.309, 4.017, 12.385], [10.157, 7.076, 11.473], [5.058, 7.937, 12.493], [7.139, 3.821, 8.564], [3.591, 5.788, 11.906], [9.204, 5.132, 5.601], [2.143, 5.278, 11.431], [6.347, 9.361, 5.939], [3.873, 10.435, 6.341], [2.208, 5.055, 9.808], [6.518, 0.54, 11.307], [7.524, 7.031, 5.858], [9.458, 7.008, 18.341], [2.468, 3.339, 14.902], [2.306, 0.413, 6.483], [2.428, 1.494, 10.5], [7.704, 5.474, 6.196], [7.001, 9.549, 9.039], [0.225, 5.644, 5.989], [2.143, 3.384, 6.253], [7.676, 8.526, 6.419], [5.615, 3.677, 8.034], [6.231, 4.824, 5.789], [2.024, 1.841, 5.75], [4.92, 6.841, 9.93], [10.348, 1.349, 9.711], [0.423, 7.21, 5.533], [0.58, 5.734, 7.582], [1.295, 9.807, 5.817], [1.266, 4.502, 5.424], [0.193, 8.676, 6.258], [4.944, 6.63, 11.577], [7.625, 5.089, 11.416], [8.678, 1.318, 9.409], [9.185, 1.405, 12.964], [10.43, 0.316, 16.015], [6.275, 5.769, 11.989], [3.691, 1.233, 11.554], [9.38, 7.065, 22.608], [2.363, 10.089, 19.27], [7.63, 9.817, 24.382], [5.883, 8.528, 24.002], [4.063, 5.998, 16.884], [2.385, 4.545, 22.418], [2.256, 4.572, 18.148], [4.134, 2.135, 24.441], [7.609, 0.834, 20.843], [8.162, 5.052, 16.925], [5.587, 2.08, 19.213], [9.387, 3.286, 24.006], [0.632, 0.701, 22.908], [5.888, 4.536, 22.422], [0.636, 2.135, 24.435], [7.83, 1.427, 10.809], [2.516, 8.902, 14.29], [6.422, 6.283, 15.05], [9.381, 8.529, 24.001], [9.629, 7.097, 20.236], [4.128, 9.819, 24.376], [7.632, 7.377, 24.429], [7.02, 0.447, 17.607], [6.402, 7.305, 17.757], [4.618, 8.506, 20.212], [7.486, 3.434, 20.639], [7.632, 5.946, 22.902], [7.951, 0.567, 14.392], [7.713, 6.486, 20.758], [8.952, 7.722, 15.961], [5.996, 10.517, 19.941], [6.165, 3.367, 16.974], [2.644, 8.571, 20.401], [4.129, 7.379, 24.428], [4.132, 4.574, 24.374], [9.116, 2.348, 20.546], [3.421, 1.447, 19.156], [0.628, 9.82, 24.373], [4.131, 5.948, 22.902], [6.048, 7.106, 19.773], [9.511, 5.826, 14.49], [7.636, 2.133, 24.443], [4.133, 0.701, 22.914], [0.634, 4.576, 24.37], [2.484, 4.969, 20.211], [5.886, 9.787, 22.424], [2.383, 7.067, 22.604], [5.887, 3.283, 24.009], [2.385, 1.815, 22.62], [6.654, 1.665, 15.27], [5.882, 7.061, 22.612], [9.209, 1.222, 18.865], [2.38, 9.791, 22.418], [9.384, 4.54, 22.419], [2.385, 3.287, 24.004], [5.885, 1.812, 22.627], [6.037, 5.426, 16.866], [0.44, 1.17, 20.85], [9.383, 1.815, 22.622], [7.634, 0.698, 22.915], [0.187, 3.868, 16.554], [0.385, 8.719, 20.187], [7.241, 8.85, 19.556], [2.381, 8.531, 23.998], [1.461, 1.842, 18.382], [5.629, 3.775, 20.362], [0.631, 5.95, 22.896], [7.637, 4.573, 24.377], [9.376, 9.79, 22.422], [0.368, 10.587, 19.197], [9.953, 5.998, 16.478], [0.633, 7.38, 24.424], [4.222, 5.783, 20.797], [3.691, 2.358, 17.219], [3.414, 10.361, 12.347], [10.32, 9.861, 17.313], [9.161, 1.332, 15.954], [1.275, 1.668, 13.11], [1.202, 9.778, 13.166], [7.92, 8.876, 17.421], [10.023, 2.871, 11.908], [9.61, 3.721, 19.138], [4.229, 0.595, 20.838], [7.138, 9.272, 14.922], [0.661, 5.898, 20.76], [4.55, 0.309, 15.541], [1.384, 6.548, 16.638], [10.103, 9.968, 14.661], [9.989, 8.343, 12.435], [1.812, 2.865, 16.75], [5.531, 1.483, 16.88], [5.914, 5.171, 18.992], [4.68, 0.121, 18.213], [8.572, 3.01, 17.496], [7.998, 7.148, 14.08], [3.487, 3.253, 20.203], [4.734, 9.408, 14.118]]}, "run_times": ["melt and quench of 2 cells with the learned potential PET-MAD, 64 runs (169 atoms): 2,068 to 5,326 s each on 4 vCPUs (AMD EPYC, Intel Xeon).", "r²SCAN relaxation, 127 runs (169 atoms): 461 to 5,617 s each on 16 vCPUs (AMD EPYC, Intel Xeon).", "HSE06 single point, 4 runs (169 atoms): 771 to 1,297 s each on 16 vCPUs (AMD EPYC, Intel Xeon)."]}